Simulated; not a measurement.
{"formula": "C17H20N2O", "space_group": "P1", "property": "electric field gradients and quadrupole couplings", "method": {"name": "r²SCAN+rVV10", "program": "dft", "known_error": "In our tests on 74 crystals, 83 quadrupole couplings of various elements lay typically 10% from the measured ones, and within 25% four times in five, though small ones can be far off."}, "notes": ["The gradients are for atoms at rest. Vzz is the tensor's principal value of largest size. A coupling is the size of eQVzz/h, for the isotope's tabulated quadrupole moment Q (Stone, IAEA, INDC(NDS)-0833, 2021). A site's number counts its element's sites in the structure's order.", "Our tests had no ²H, and no ¹⁴N in a molecule. Where water or a CH₃, NH₃ or NH₄ group turns, a measured coupling is an average, and can be far smaller.", "The remaining notes are on the crystal's structure and ground state.", "In a crystal of molecules, the gap in r²SCAN+rVV10 was typically 35 to 45% narrower than by G₀W₀ in our tests."], "caution": "Some of these results are doubtful; see the notes after them.", "structure": {"cell": {"a": 5.903, "b": 7.683, "c": 8.872, "alpha": 114.81, "beta": 101.31, "gamma": 99.78}, "sites": [["C", "1a", 0, 0, 0], ["C", "1a", -0.0133, 0.6076, 0.1499], ["C", "1a", 0.0035, 0.778, 0.2996], ["C", "1a", 0.0557, 0.1639, 0.7795], ["C", "1a", 0.1639, 0.9558, 0.9059], ["C", "1a", 0.1917, 0.0384, 0.7955], ["C", "1a", 0.2338, 0.3709, 0.4703], ["C", "1a", 0.5007, 0.4712, 0.5125], ["C", "1a", 0.5396, 0.6911, 0.5607], ["C", "1a", 0.5794, 0.5957, 0.0242], ["C", "1a", 0.5917, 0.3682, 0.357], ["C", "1a", 0.5991, 0.7669, 0.1738], ["C", "1a", 0.6426, 0.3045, 0.6881], ["C", "1a", 0.7747, 0.5151, 0.0103], ["C", "1a", 0.8101, 0.8587, 0.3122], ["C", "1a", 0.8627, 0.1249, 0.9835], ["C", "1a", 0.8905, 0.2074, 0.8729], ["H", "1a", 0.0784, 0.2299, 0.6949], ["H", "1a", 0.1377, 0.545, 0.1403], ["H", "1a", 0.1703, 0.8506, 0.4057], ["H", "1a", 0.1317, 0.376, 0.3562], ["H", "1a", 0.1657, 0.4495, 0.5787], ["H", "1a", 0.2026, 0.2146, 0.4411], ["H", "1a", 0.272, 0.8595, 0.9203], ["H", "1a", 0.3217, 0.0098, 0.7237], ["H", "1a", 0.4127, 0.5225, 0.9181], ["H", "1a", 0.4437, 0.7069, 0.4512], ["H", "1a", 0.4738, 0.7661, 0.671], ["H", "1a", 0.4472, 0.8285, 0.1845], ["H", "1a", 0.4834, 0.3702, 0.2429], ["H", "1a", 0.5788, 0.2133, 0.3272], ["H", "1a", 0.7299, 0.7675, 0.5951], ["H", "1a", 0.7317, 0.6039, 0.7722], ["H", "1a", 0.735, 0.1597, 0.0568], ["H", "1a", 0.7786, 0.4475, 0.3842], ["H", "1a", 0.8185, 0.9892, 0.4287], ["H", "1a", 0.9796, 0.9385, 0.088], ["O", "1a", 0.5559, 0.1324, 0.5694], ["N", "1a", 0.6423, 0.4693, 0.6685], ["N", "1a", 0.7579, 0.341, 0.8585]], "relaxed_in": "r²SCAN+rVV10", "starting_structure": "a measured one from the Crystallography Open Database"}, "values": {"sites": {"C1": {"Vzz_1e21_V_per_m2": 3.13, "asymmetry": 0.05}, "C2": {"Vzz_1e21_V_per_m2": 2.4, "asymmetry": 0.27}, "C3": {"Vzz_1e21_V_per_m2": 3.19, "asymmetry": 0.1}, "C4": {"Vzz_1e21_V_per_m2": 2.54, "asymmetry": 0.29}, "C5": {"Vzz_1e21_V_per_m2": 2.72, "asymmetry": 0.22}, "C6": {"Vzz_1e21_V_per_m2": 3.23, "asymmetry": 0.05}, "C7": {"Vzz_1e21_V_per_m2": 0.67, "asymmetry": 0.66}, "C8": {"Vzz_1e21_V_per_m2": 3.23, "asymmetry": 0.08}, "C9": {"Vzz_1e21_V_per_m2": 0.68, "asymmetry": 0.27}, "C10": {"Vzz_1e21_V_per_m2": 2.31, "asymmetry": 0.32}, "C11": {"Vzz_1e21_V_per_m2": 0.76, "asymmetry": 0.29}, "C12": {"Vzz_1e21_V_per_m2": 3.06, "asymmetry": 0.16}, "C13": {"Vzz_1e21_V_per_m2": 2.17, "asymmetry": 0.86}, "C14": {"Vzz_1e21_V_per_m2": -2.94, "asymmetry": 0.08}, "C15": {"Vzz_1e21_V_per_m2": 3.01, "asymmetry": 0.05}, "C16": {"Vzz_1e21_V_per_m2": 2.62, "asymmetry": 0.19}, "C17": {"Vzz_1e21_V_per_m2": -2.96, "asymmetry": 0.07}, "H1": {"Vzz_1e21_V_per_m2": 2.87, "asymmetry": 0.06, "isotope": "2H", "quadrupole_coupling_size_MHz": 0.198, "highest_NQR_line_MHz": 0.152}, "H2": {"Vzz_1e21_V_per_m2": 2.86, "asymmetry": 0.07, "isotope": "2H", "quadrupole_coupling_size_MHz": 0.198, "highest_NQR_line_MHz": 0.152}, "H3": {"Vzz_1e21_V_per_m2": 2.81, "asymmetry": 0.07, "isotope": "2H", "quadrupole_coupling_size_MHz": 0.194, "highest_NQR_line_MHz": 0.149}, "H4": {"Vzz_1e21_V_per_m2": 2.8, "asymmetry": 0.04, "isotope": "2H", "quadrupole_coupling_size_MHz": 0.194, "highest_NQR_line_MHz": 0.147}, "H5": {"Vzz_1e21_V_per_m2": 2.78, "asymmetry": 0.02, "isotope": "2H", "quadrupole_coupling_size_MHz": 0.192, "highest_NQR_line_MHz": 0.145}, "H6": {"Vzz_1e21_V_per_m2": 2.79, "asymmetry": 0.02, "isotope": "2H", "quadrupole_coupling_size_MHz": 0.193, "highest_NQR_line_MHz": 0.146}, "H7": {"Vzz_1e21_V_per_m2": 2.89, "asymmetry": 0.07, "isotope": "2H", "quadrupole_coupling_size_MHz": 0.2, "highest_NQR_line_MHz": 0.153}, "H8": {"Vzz_1e21_V_per_m2": 2.79, "asymmetry": 0.06, "isotope": "2H", "quadrupole_coupling_size_MHz": 0.193, "highest_NQR_line_MHz": 0.148}, "H9": {"Vzz_1e21_V_per_m2": 2.9, "asymmetry": 0.08, "isotope": "2H", "quadrupole_coupling_size_MHz": 0.2, "highest_NQR_line_MHz": 0.154}, "H10": {"Vzz_1e21_V_per_m2": 2.87, "asymmetry": 0.03, "isotope": "2H", "quadrupole_coupling_size_MHz": 0.199, "highest_NQR_line_MHz": 0.15}, "H11": {"Vzz_1e21_V_per_m2": 2.82, "asymmetry": 0.03, "isotope": "2H", "quadrupole_coupling_size_MHz": 0.195, "highest_NQR_line_MHz": 0.148}, "H12": {"Vzz_1e21_V_per_m2": 2.86, "asymmetry": 0.05, "isotope": "2H", "quadrupole_coupling_size_MHz": 0.198, "highest_NQR_line_MHz": 0.151}, "H13": {"Vzz_1e21_V_per_m2": 2.78, "asymmetry": 0.04, "isotope": "2H", "quadrupole_coupling_size_MHz": 0.192, "highest_NQR_line_MHz": 0.146}, "H14": {"Vzz_1e21_V_per_m2": 2.8, "asymmetry": 0.02, "isotope": "2H", "quadrupole_coupling_size_MHz": 0.194, "highest_NQR_line_MHz": 0.146}, "H15": {"Vzz_1e21_V_per_m2": 2.77, "asymmetry": 0.02, "isotope": "2H", "quadrupole_coupling_size_MHz": 0.191, "highest_NQR_line_MHz": 0.145}, "H16": {"Vzz_1e21_V_per_m2": 3.62, "asymmetry": 0.2, "isotope": "2H", "quadrupole_coupling_size_MHz": 0.25, "highest_NQR_line_MHz": 0.2}, "H17": {"Vzz_1e21_V_per_m2": 2.86, "asymmetry": 0.06, "isotope": "2H", "quadrupole_coupling_size_MHz": 0.197, "highest_NQR_line_MHz": 0.151}, "H18": {"Vzz_1e21_V_per_m2": 2.82, "asymmetry": 0.04, "isotope": "2H", "quadrupole_coupling_size_MHz": 0.195, "highest_NQR_line_MHz": 0.148}, "H19": {"Vzz_1e21_V_per_m2": 2.86, "asymmetry": 0.06, "isotope": "2H", "quadrupole_coupling_size_MHz": 0.198, "highest_NQR_line_MHz": 0.151}, "H20": {"Vzz_1e21_V_per_m2": 2.84, "asymmetry": 0.06, "isotope": "2H", "quadrupole_coupling_size_MHz": 0.196, "highest_NQR_line_MHz": 0.15}, "O": {"Vzz_1e21_V_per_m2": -14.0, "asymmetry": 0.45, "isotope": "17O", "quadrupole_coupling_size_MHz": 8.66, "highest_NQR_line_MHz": 2.51}, "N1": {"Vzz_1e21_V_per_m2": -8.8, "asymmetry": 0.11, "Vzz_axis": "at 85° to the line to its nearest atom, an H", "isotope": "14N", "quadrupole_coupling_size_MHz": 4.35, "highest_NQR_line_MHz": 3.38}, "N2": {"Vzz_1e21_V_per_m2": -11.0, "asymmetry": 0.02, "Vzz_axis": "at 87° to its shortest bond (to C)", "isotope": "14N", "quadrupole_coupling_size_MHz": 5.45, "highest_NQR_line_MHz": 4.12}}}, "ground_state": {"method": "r²SCAN+rVV10", "program": "dft", "energy_above_hull_meV_per_atom": 132, "magnetic_order": "none"}, "notes_on_the_results": {"notes": ["By Löwdin's projections, N1's p orbital along the axis of Vzz holds 1.65 electrons, and the two across it 1.23 each on average; N2's p orbital along the axis of Vzz holds 1.65 electrons, and the two across it 1.17 each on average. These counts move charge from anions to cations, so they compare only between sites with like neighbours, and to about 0.03 electron. In our tests such counts followed large changes of a gradient, but not always those of about 10%.", "Where the asymmetry is near 1, Vzz's sign and axis say little."]}, "run_times": {"this_property": ["r²SCAN+rVV10 single point with electric field gradients (40 atoms, 140 k-points): 24 s on 16 vCPUs (AMD EPYC).", "r²SCAN+rVV10 single point (40 atoms, 140 k-points): 37 s on 16 vCPUs (AMD EPYC).", "Together these used 16 vCPU-minutes."]}}